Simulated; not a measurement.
{"formula": "Co2Al3Si", "space_group": "Fd-3m", "property": "electron–phonon coupling and superconductivity", "method": {"name": "An attempt at harmonic phonons and their coupling to the electrons by linear response in r²SCAN, without spin–orbit coupling, and then at the isotropic Eliashberg equations, with an assumed μ* of 0.13, the conventional value (arXiv:cond-mat/9604124), which we take at the phonons' root mean square energy", "program": "dft"}, "notes": ["The DFT code relaxed the crystal again in r²SCAN, where its volume is the same. Linear response gave its harmonic phonons and their coupling to the electrons, on a mesh that stands for a supercell 15 Å wide. The electrons' smearing of 0.4 eV, with which the phonons were calculated, can hide a weak charge-density wave. For the sums over the Fermi surface, the phonons and their coupling were interpolated onto a much denser mesh."], "caution": "Some of these results are doubtful; see the notes after them.", "values": {"electron_phonon_coupling_lambda": null, "superconducting_temperature_K": null}, "structure": {"origin_choice": 2, "cell": {"a": 10.618}, "sites": [["Co", "32e", 0.2161, 0.2161, 0.2161], ["Al", "48f", 0.4249, 0.125, 0.125], ["Si", "16c", 0, 0, 0]], "relaxed_in": "r²SCAN", "starting_structure": "a guess, made by putting other elements into another crystal's structure, and relaxing or resizing it with learned potentials"}, "ground_state": {"method": "r²SCAN", "program": "dft", "energy_above_hull_meV_per_atom": 0, "magnetic_order": "none"}, "notes_on_the_results": {"notes": ["No value is given. Its Fermi surface has features that are too fine for the mesh. There were 2 runs, in which the phonons' mesh, the k-points and the Fermi surface's mesh stood for supercells of the following widths. At 15, 30 and 90 Å, the Fermi surface wasn't well resolved, and λ was 0.49. At 15, 30 and 120 Å, the same happened. No larger mesh was tried, by our limits on a calculation's memory and time.", "The run's numbers follow all the same. They may be far off.", "Coupling: λ = 0.49, with 0.39 states per eV per atom at r²SCAN's Fermi level. The density of states is averaged over much less than 0.1 eV, and a mean over that range differs from it. The phonons that couple have a logarithmic mean of 30.2 meV and a root mean square of 32.0 meV, so λ⟨ω²⟩ = 504 meV². That product goes inversely as the mass of the atoms that move, so it weighs light atoms most, and compares the strength of scattering only between crystals of like masses. The highest phonon is 53.5 meV.", "Phonons under 30.4 meV give half of λ. By wavevector, the 42% of the zone that couples most strongly gives half. The three lowest of the 72 branches give 3%. By the atoms that move, Co gives 0.18, Al gives 0.26 and Si gives 0.05.", "Transition: the isotropic Eliashberg equations give 2.1 K with an assumed repulsion of μ* = 0.13 at the phonons' root mean square energy, 3.8 K with 0.10 and 1.1 K with 0.16. McMillan's formula gives 2.3 K, and Allen and Dynes's 2.4 K.", "The anisotropic equations, which let the gap vary over the Fermi surface as it can in a clean crystal, and follow the density of states away from the Fermi level, give 3.5 K. At a quarter of that temperature, the middle 90% of the states at the Fermi level have gaps of 0.19 to 0.54 meV, a spread of 76% of their mean. They fall into two groups, with about 20% of the states near 0.22 and the rest near 0.53 meV.", "The coupling makes the electrons 1 + λ = 1.49 times as heavy, and with that their heat capacity over the temperature is γ = 8.18 mJ/(mol K²) per formula unit. The bands alone give a plasma energy of E = 2.1 eV and a Fermi speed of v = 0.23 × 10⁶ m/s, in the mean over directions. Without defects, the London penetration depth is then ħc√(1 + λ)/E = 116 nm. Mitrović's fit gives a superconducting gap of Δ = 0.326 meV for the isotropic transition, and so a coherence length of ħv/(πΔ(1 + λ)) = 98.9 nm. The isotropic gap and coherence length may be far off in a crystal with two groups of gaps.", "With an eighth of the points on the mesh for the Fermi surface, λ comes out within 1%, and the transition within 0.1 K. The density of states on the mesh for the Fermi surface is 12% above the converged one, so λ is probably about as much too high. The figure that is given for the states at the Fermi level is the converged one, and not the mesh's. These numbers are from the run at 15, 30 and 120 Å."], "on_the_method": {"known_error": "In our tests on 39 superconductors it gave 0.3 to 5.5 times the measured transition temperature, and typically 1.3 times, on 20 its λ was typically 1.5 times the value inferred from experiment, and a few metals that hardly superconduct, or don't, got transitions of up to 12 K. Those runs had passed the checks that this one failed."}}, "run_times": {"this_property": ["r²SCAN single point, 2 runs (24 atoms): 8 s (3×3×3 k-mesh) and 15 s (7×7×7 k-mesh) on 4 vCPUs.", "r²SCAN relaxation (24 atoms, 5×5×5 k-mesh, 2 steps): 5 s on 16 vCPUs (AMD EPYC).", "r²SCAN DFPT electron–phonon coupling with its ground state, Boltzmann resistivity and Eliashberg equations, 2 runs (24 atoms, 4×4×4 k-mesh, 2×2×2 q-mesh): 28 min (12×12×12 fine k- and q-mesh) and 29 min (16×16×16 fine k- and q-mesh) on 60 vCPUs (Intel Xeon).", "Together these used 58 vCPU-hours."]}}